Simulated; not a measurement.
{"step": "AlH(CH3)2Cl* + Rh(PF3)2* → Al(CH3)2Cl* + RhH(PF3)2*", "face": "RhAl(110)", "about": "Part of a network of reactions for the thermal atomic layer deposition of RhAl on itself. The slab was cut from the crystal at rev-vdW-DF2's lattice (a = 2.990 Å), and is 6.4 Å thick, with its lowest 50% of atoms held and Al and Rh outermost. In rev-vdW-DF2 it had the lowest surface energy of 8 endings of 5 low-index faces that aren't polar, each in its smallest cell, at chemical potentials midway between those of the film's equilibria with its two neighbouring solids. In rev-vdW-DF2's tests of this slab with Cl, CO and an adatom, a finer k-mesh than the energies' moved an energy of adsorption by up to 0.04 eV (2.3%), a wider cell (where the site was the same) by 0.009 eV (0.5%), and more held layers by 0.06 eV (3.7%), where the percentages are of those energies' mean size.", "method": "Plane-wave PAW DFT in our DFT code. rev-vdW-DF2 made the structures and vibrations, from starts that learned potentials proposed, and r²SCAN+rVV10, optB88-vdW and RPBE are single points on those structures. optB88-vdW is close kin to rev-vdW-DF2, so their agreement shows little, and RPBE has no dispersion, so it binds large fragments too weakly. A star marks what is adsorbed. Each fragment is alone in its cell on a clean face, where a film that grows is crowded and rough. Energies are electronic, with no zero-point energy unless they say so. The slab is Al56Rh56, with its lowest 56 atoms held, in a cell of 1.77 nm² by 25 Å, with a dipole correction. Its k-mesh is 2×2 shifted for structures and 2×2 shifted for energies, which are extrapolated from a Gaussian smearing of 0.2 eV. Each energy had a search for lower electronic states. rev-vdW-DF2's also tested for a magnet, and the other methods have spin only where it found one. Wavenumbers are with the slab held still, so by the reduced mass the stretch of a bond to one of its atoms is too low, by up to about half where that atom is much the lighter. Reactants and products are each at their lowest found, and apart, from runs that aren't among those timed here. For a metal complex that any cycle doses, a whole silane, H2, O2, O3 and N2O, that is only among the forms in which it lands from the gas. Atoms count as bonded within 1.22 times the sum of their covalent radii plus 0.1 Å, and hollows of different stacking aren't told apart.", "search": "The learned potential PET-MAD began 36 scans and 80 guesses with the bonds half made, and refined the lowest. Another learned potential climbed from 32 copies of the lowest tops. DFT tried 1 of the lowest paths, and a lower one may exist. Moves between sites and conformers are taken to be faster than the step. One calculator jumped between all these structures, which is the likely cause of any warning on its trajectory's energy.", "known_errors": ["Against 15 barriers of small molecules on Ru, Rh, Ir and NiAl, derived from measurements (three are those of functionals that match molecular beams, one of them RPBE), the mean absolute error was 0.41 eV (46% of the mean size) in rev-vdW-DF2, 0.50 (55%) in r²SCAN+rVV10, 0.35 (39%) in optB88-vdW and 0.16 (18%) in RPBE. On average rev-vdW-DF2 put the 7 from the gas 0.56 eV (77%) too low, the 5 splittings on the surface 0.29 eV (31%) too low and the 3 recombinations 0.28 eV (22%) too high. In rev-vdW-DF2, 29 differences between them of over 0.2 eV (0.87 on average) were 58% off, and 86% had the right sign. So rev-vdW-DF2 missed our pass mark (0.2 eV and 25%, with differences under 50% off and 85% right in sign). RPBE met it. Trends between faces are barely tested. No measured case had a halogen, a precursor or a large ligand, or was on Mo or a silicide.", "In all 26 whole reactions that were checked against tabulated enthalpies (of metal halides, carbonyls and RuO₄), all four methods put the way from the gaseous precursor to the film too far uphill, by a mean 1.6 to 1.9 eV a molecule (47% to 57% of the mean size). Their spread doesn't show this error, and how it's shared among the steps is unknown.", "A random 162 steps were searched again on PET-MAD alone, about three times as hard and from another seed. In rev-vdW-DF2 its top was over 0.1 eV lower (about 14% of a typical barrier) in 24, and that much higher in 11. Only 10 of the lower ones were converged saddles that lead to the products, and those were at most 0.5 eV lower.", "As a test of the program alone, VASP made r²SCAN+rVV10 single points on the same structures for 1099 steps of smaller fragments without spin. Its barriers differed from our DFT code's by a mean 0.004 eV (0.6% of their mean size), and by at most 0.03."], "outcome": "On the lowest proposed path DFT couldn't converge this step's saddle, so the barrier is only an estimate, which may be too high or too low. The top is no stationary point: DFT relaxed it with its reacting coordinates held where PET-MAD's path was highest, and with springs on any other bond within the adsorbate that was about to part. ", "reaction_energy_eV": {"rev-vdW-DF2": 0.24, "r²SCAN+rVV10": 0.29, "optB88-vdW": 0.24, "RPBE": 0.2, "range": "0.09 eV, 37% of their mean size (0.05 eV without RPBE)", "signs": "agree"}, "in_rev-vdW-DF2": {"apart": {"AlH(CH3)2Cl*": "Al to 2 Al and 2 Rh; C to 1 Rh; Cl to 1 Al; H to 1 Rh", "Rh(PF3)2*": "Rh to 2 Al and 2 Rh", "Al(CH3)2Cl*": "Al to 2 Al and 2 Rh; C to 1 Rh; Cl to 1 Al", "RhH(PF3)2*": "Rh to 2 Al and 2 Rh; H to 1 Rh"}, "at_the_top": {"bonds_to_the_slab_Å": {"Al1–Rh(s)": [2.59, 2.65], "Al1–Al(s)": [2.85], "C2–Rh(s)": [2.29], "H11–Rh(s)": [1.68], "H11–Al(s)": [1.99], "Rh12–Al(s)": [2.41], "Rh12–Rh(s)": [2.86, 2.88], "P18–Rh(s)": [2.41]}, "own_bonds_Å": {"Al1–C2": 2.26, "Al1–C6": 1.97, "Al1–Cl10": 2.27, "Cl10–Rh12": 2.47, "Rh12–P14": 2.19, "F13–P14": 1.6, "P14–F15": 1.59, "P14–F16": 1.59, "Rh12–P18": 2.25, "F17–P18": 1.63, "P18–F19": 1.64, "P18–F20": 1.62}, "bader_charge_e": -0.71, "bader_charges_e": {"Al1": 2.1, "C2": -0.48, "C6": -0.71, "Cl10": -0.69, "Rh12": -0.35, "F13": -0.82, "P14": 2.35, "F15": -0.81, "F16": -0.78, "F17": -0.77, "P18": 2.18, "F19": -0.84, "F20": -0.81}, "work_function_eV": {"clean": 5.02, "with_it": 5.29}, "d_band_centre_of_the_bonded_atoms_when_clean_eV": -1.62, "largest_move_of_a_slab_atom_Å": 0.26, "wavenumbers_cm-1": "17 29 38 43 48 56 66 81 90 111 120 124 139 145 153 157 164 172 189 198 206 229 239 251 255 265 311 318 359 364 366 381 408 476 490 600 602 646 661 663 684 691 714 720 744 785 795 1172 1204 1383 1389 1391 1417 1575 2848 2914 2932 2989 2992 2998", "structure_Å": "Al1 0.00 0.00 2.12; C2 1.87 1.26 2.23; H3 2.95 1.48 2.17; H4 1.83 0.57 3.10; H5 1.37 2.19 2.54; C6 -1.21 1.14 3.19; H7 -0.71 1.36 4.15; H8 -1.51 2.09 2.74; H9 -2.13 0.57 3.41; Cl10 0.45 -1.64 3.63; H11 -0.50 -2.24 1.14; Rh12 2.01 -2.67 2.02; F13 4.66 -0.64 2.74; P14 3.93 -2.06 2.89; F15 5.23 -2.97 2.97; F16 3.74 -1.96 4.46; F17 1.91 -4.62 3.95; P18 1.89 -4.89 2.34; F19 3.35 -5.63 2.40; F20 0.99 -6.22 2.61; Al(s) -1.06 1.48 -0.07; Rh(s) 1.47 0.60 0.08; Rh(s) -1.00 -1.16 -0.05; Al(s) -1.00 -3.78 -0.03; Al(s) 1.45 -1.98 -0.21; Rh(s) 1.47 -4.63 -0.01; Rh(s) 3.90 -2.93 -0.11"}}, "notes": ["Whatever has over nine atoms other than H is in a wider cell than the rest. Each energy is taken against its own cell's clean slab."], "notes_on_the_results": {"doubts": ["AlH(CH3)2Cl* is 1.09 eV higher in rev-vdW-DF2 in the lowest pose found with no bond past the usual limit."]}, "run_times": ["a search for a fragment's poses with the learned potential PET-MAD (123 atoms): 632 s on 16 vCPUs (AMD EPYC).", "a search for a step's saddles with the learned potential PET-MAD (132 atoms): 3,218 s on 16 vCPUs (AMD EPYC).", "rev-vdW-DF2 search for a saddle and its ends in our DFT code, with the learned potential PET-MAD choosing the steps (132 atoms): 2,254 s on 16 vCPUs (Intel Xeon).", "rev-vdW-DF2 relaxation of a slab in our DFT code (112 atoms): 67 s on 16 vCPUs (AMD EPYC).", "rev-vdW-DF2 single point on a slab in our DFT code, with a search for lower electronic states, 3 runs (112 to 132 atoms): 44 to 555 s each on 16 vCPUs (AMD EPYC).", "r²SCAN+rVV10 single point on a slab in our DFT code, with a search for lower electronic states, 2 runs (112 to 132 atoms): 207 to 324 s each on 16 vCPUs (AMD EPYC, Intel Xeon).", "optB88-vdW single point on a slab in our DFT code, with a search for lower electronic states, 2 runs (112 to 132 atoms): 58 to 112 s each on 16 vCPUs (AMD EPYC).", "RPBE single point on a slab in our DFT code, with a search for lower electronic states, 2 runs (112 to 132 atoms): 45 to 130 s each on 16 vCPUs (AMD EPYC, Intel Xeon).", "searches for saddles and their ends with a learned potential, and not DFT (132 atoms): 14 s on one shared H100.", "rev-vdW-DF2 force constants of an adsorbate by finite differences in our DFT code, 4 runs (132 atoms): 843 to 980 s each on 16 vCPUs (AMD EPYC, Intel Xeon)."]}